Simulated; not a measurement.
{"formula": "TlCdAsCl6", "space_group": "P312", "property": "effective masses", "method": {"name": "r²SCAN+rVV10 without spin–orbit coupling or phonons, as the bare bands' conductivity masses, averaged over each edge's carriers at 300 K", "program": "The DFT code and BoltzTraP2 26.3.1", "known_error": "In our tests against HSE06 with spin–orbit coupling, r²SCAN's mean masses were 8% off for the electrons of 12 semiconductors and 13% off for the holes of nine, which were mostly too light."}, "notes": ["A carrier's mass is the harmonic mean over directions.", "The distance to the next band is the least at one k-point, among the states within 0.1 eV of the edge.", "Spin–orbit coupling on its heavy atoms can change the masses markedly.", "Coordinates of k are in the reciprocal axes of the conventional cell.", "The remaining notes are on the crystal's structure and ground state.", "Without spin–orbit coupling, the gap in r²SCAN+rVV10 of a halide of Tl or Pb is typically about 10% too narrow.", "With spin–orbit coupling a gap in r²SCAN+rVV10 is usually too narrow, so it needn't be nearer the real one than the gap without."], "values": {"electron_mass_mₑ": 1.3, "electron_masses_by_direction_mₑ": {"in the ab plane": 1.6, "along c": 0.88}, "electron_density_of_states_mass_mₑ": 3.0, "effective_density_of_conduction_states_at_300_K_per_cm3": 1.3e+20, "conduction_bottom_at": "near k = (0.32, 0.32, 0.13)", "distance_to_the_next_conduction_band_eV": 0.19, "hole_mass_mₑ": 1.4, "hole_masses_by_direction_mₑ": {"in the ab plane": 1.6, "along c": 1.2}, "hole_density_of_states_mass_mₑ": 1.4, "effective_density_of_valence_states_at_300_K_per_cm3": 4.2e+19, "valence_top_at": "Γ", "distance_to_the_next_valence_band_eV": 1.15}, "structure": {"cell": {"a": 6.649, "c": 6.823}, "sites": [["Tl", "1a", 0, 0, 0], ["Cd", "1d", "1/3", "2/3", 0.5], ["As", "1f", "2/3", "1/3", 0.5], ["Cl", "6l", 0.3775, 0.0136, 0.7156]], "relaxed_in": "r²SCAN+rVV10", "starting_structure": "a calculated one from the Alexandria database"}, "ground_state": {"method": "r²SCAN+rVV10", "program": "dft", "energy_above_hull_meV_per_atom": 79, "magnetic_order": "none"}, "run_times": {"this_property": ["r²SCAN+rVV10 single point with band energies, 2 runs (9 atoms, 4×4×4 k-mesh): 13 s (bands at 1 k-point) and 28 s (bands at 40 k-points) on 4 vCPUs (Intel Xeon).", "r²SCAN+rVV10 single point with band energies, 4 runs (9 atoms, 4×4×4 k-mesh): from 18 s (bands at 248 k-points) to 37 s (bands at 320 k-points) on 16 vCPUs (Intel Xeon), summing to 98 s.", "BoltzTraP2, band interpolation and Boltzmann transport (9 atoms, 4 bands, 493 irreducible k-points): 3 s on 4 vCPUs (AMD EPYC).", "Together these used 29 vCPU-minutes."]}}